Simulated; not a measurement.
{"formula": "La2Cu2O5", "space_group": "C2/m", "property": "orbital make-up of the electronic states", "method": {"name": "r²SCAN+U (U = 3 eV on Cu), with Löwdin's projections of the states", "program": "our DFT code", "known_error": "In our tests on eleven compounds of Cr to Ni, VASP's U, which acts on other orbitals than our DFT code's, gave the d states 1 to 9 points more of the valence edge, in one made the lowest empty state another band's, and moved the d states' centre up by up to 0.4 eV and the anion's p down by up to 0.6 in the five where those were compared, while another choice of orbitals often changes a share by 10 to 60% of itself."}, "notes": ["Our DFT code projects the states on free atoms' orbitals, made orthogonal by Löwdin's method, and our own script averages over energy, so counts and shares are approximate.", "A shell's centre is the mean energy of the middle 80% of its filled states, over all its element's atoms, and its marks are the means around their 10% and 90% points. Its count includes its share of the bonds, so a formally empty shell has one too.", "What a shell has below the lowest energy that is counted, as in the 2s bands of N, O and F, is left out, so its count can be short.", "Energies are from the valence-band top, and states are counted down to −12 eV. A shell may have gaps between its marks, so its centre is a mean and needn't be a level. Weight in a distant band can pull a mark far out, and the centre too.", "The U lowers the filled states of the shell that it acts on and raises the empty ones, so these figures depend on its size.", "The shares of the highest filled and the lowest empty state are means over any states that are degenerate with them. Those within 0.3 eV can differ, since a flatter band nearby can outweigh that state.", "The rest of the states lies in shells that aren't named, such as most elements' outer s, or in no orbital, as between the atoms. Most metals' empty p shells aren't projected on, so their neighbours' counts and shares take in part of that weight.", "The d shell of La is wide enough to take in part of the neighbours' states, so its weight in the filled states can be too high.", "The f shell of La is empty in the free atom, so its count is mixed in from other states, and its weight in the filled states depends much on the projection.", "The remaining notes are on the crystal's structure and ground state.", "In our tests on ten oxides and oxychlorides of divalent Cu, the gap in r²SCAN with a U missed measured ones by 0.4 eV on average, and was from 1.0 too narrow to 0.4 too wide.", "r²SCAN+U can choose the wrong magnetic order, or give one to a crystal that really has none."], "caution": "The crystal's structure or ground state is in some doubt; see the notes after the results.", "structure": {"cell": {"a": 13.112, "b": 4.036, "c": 5.128, "beta": 110.8}, "sites": [["La", "4i", 0.3814, 0, 0.6783], ["Cu", "4i", 0.0969, 0, 0.795], ["O", "2a", 0, 0, 0], ["O", "4i", 0.185, 0, 0.5752], ["O", "4i", 0.412, 0, 0.2066]], "relaxed_in": "r²SCAN+U (U = 3 eV on Cu)", "starting_structure": "a calculated one from the Alexandria database"}, "values": {"filled_shells": {"La 5d": {"electrons_per_atom": 1.2, "centre_eV": -2.7, "lower_mark_eV": -4.7, "upper_mark_eV": -1.2}, "La 4f": {"electrons_per_atom": 0.2, "centre_eV": -1.62, "lower_mark_eV": -3.9, "upper_mark_eV": -0.6}, "Cu 3d": {"electrons_per_atom": 9.2, "centre_eV": -3.74, "lower_mark_eV": -5.2, "upper_mark_eV": -1.6}, "O 2p": {"electrons_per_atom": 4.9, "centre_eV": -2.19, "lower_mark_eV": -4.8, "upper_mark_eV": -0.7}}, "shares_within_0.3_eV_of_the_valence_band_top_percent": {"O 2p": 73, "Cu 3d": 20, "La 4f": 1, "La 5d": 1, "the rest": 5}, "shares_within_0.3_eV_of_the_conduction_band_bottom_percent": {"Cu 3d": 57, "O 2p": 29, "La 5d": 2, "La 4f": 1, "the rest": 10}, "shares_of_the_highest_filled_state_percent": {"O 2p": 75, "Cu 3d": 19, "La 4f": 2, "the rest": 4}, "shares_of_the_lowest_empty_state_percent": {"Cu 3d": 57, "O 2p": 27, "La 5d": 3, "La 4f": 1, "the rest": 11}}, "ground_state": {"method": "r²SCAN+U", "program": "our DFT code", "energy_above_hull_meV_per_atom": 33, "magnetic_order": "antiferromagnetic"}, "notes_on_the_results": {"notes": ["The remaining notes are on the crystal's structure and ground state.", "Another structure of this formula, a measured one (COD 2005541) in space group Pbam, lies 15 meV per atom below the crystal.", "The electrons with a U may settle in several states, and this is the lowest that a search found in this cell."]}, "run_times": {"this_property": ["Our DFT code, r²SCAN+U single point with density of states (18 atoms, 96 k-points, 864-point k-mesh for the density of states, spin-polarised): 90 s on 16 vCPUs (AMD EPYC)."]}}